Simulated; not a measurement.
{"formula": "CuInTe2", "space_group": "I-42d", "property": "point defect", "of": {"defect": "N on Te's site"}, "method": {"name": "r²SCAN+rVV10 supercell at one k-point, searched from several starting structures in PBEsol, corrected for its size, and set against HSE06's band edges", "program": "VASP 6.6.1, with our DFT code for the band edges and the permittivity, and pydefect 0.10.1 for the correction", "known_error": "Twenty-four acceptors' levels were 0.26 eV from measured ones on average, and mostly too deep; formation energies were 0.5 eV off for Schottky and Frenkel pairs, nearly all in halides, and a like calculation of neutral oxygen vacancies was 0.8 eV off."}, "notes": ["Charges from +1 to −1 were calculated, in a supercell of 48 atoms whose images lie 11.6 Å apart. There, at one mean-value k-point, away from Γ, VASP relaxed eight defect structures with PBEsol, and then, with r²SCAN+rVV10, the best at each charge that the defect held. A relaxation stops, often at its first step in the second functional, once it is predicted to gain under 4 meV more in the first or 8 meV in the second, and that gain is counted. One that runs out of steps may have up to 50 meV left. The size correction (after Kumagai and Oba) uses a static permittivity of 12.0 to 12.4 by axis, from our DFT code's perturbation theory with r²SCAN. That functional gives this crystal a direct gap of only 0.48 eV, so the permittivity is a rough one, from a coarse k-mesh that avoids the points of high symmetry.", "N₂ is taken as no richer than at 1000 K and 1 bar, and all else is at 0 K.", "Only the nearest neighbours are listed, so longer bonds may be left out.", "The remaining notes are on the crystal's structure and ground state.", "The ground state's two gaps alone don't show whether spin–orbit coupling has inverted the bands.", "r²SCAN+rVV10 puts Cu's and Ag's filled d levels too high, so such a compound's gap is typically 0.6 to 1.1 eV too narrow, and can close.", "With spin–orbit coupling a gap in r²SCAN+rVV10 is usually too narrow, unless the bands are inverted, so it needn't be nearer the real one than the gap without."], "caution": "Some of these results are doubtful; see the notes after them.", "values": {"host_band_gap_eV": 1.02, "stable_charges": [0, -1], "transition_levels": [{"charges": "0/-1", "above_valence_band_eV": 0.04, "below_conduction_band_eV": 0.98, "kind": "shallow acceptor"}], "formation_energy_with_fermi_level_at_valence_band_top_eV": {"0": 3.08, "-1": 3.12}, "formation_energy_with_fermi_level_in_mid_gap_eV": 2.6, "growth_for_these_energies": {"favours_the_defect": "most", "chemical_potentials_from_elements_at_0_K_eV": {"N": -1.03, "Te": -0.45}, "in_equilibrium_with": ["elemental Cu", "N₂ gas at 1000 K and 1 bar", "solid InTe (structure by analogy)"]}}, "structure": {"cell": {"a": 6.197, "c": 12.416}, "sites": [["Cu", "4a", 0, 0, 0], ["In", "4b", 0, 0, 0.5], ["Te", "8d", 0.2157, 0.25, 0.125]], "relaxed_in": "r²SCAN+rVV10", "starting_structure": "a measured one from the Crystallography Open Database"}, "ground_state": {"method": "r²SCAN+rVV10", "program": "our DFT code", "energy_above_hull_meV_per_atom": 0, "magnetic_order": "none"}, "notes_on_the_results": {"notes": ["Aligned by the mean electrostatic potential, HSE06's valence-band top lies 0.39 eV below r²SCAN+rVV10's, and its conduction-band bottom 0.16 eV above r²SCAN+rVV10's, whose gap is 0.47 eV with the supercell's settings. These values leave out spin–orbit coupling, which narrows the ground state's gap by 0.18 eV. Unless it is said below, a deep level stays put while those edges move, so its depth changes by that edge's shift.", "The level (0/−1) is shallow: no deeper state of its hole was found by a search that began in PBEsol, and a hydrogen-like model with a calculated band mass of 0.43 free-electron masses binds it by roughly 0.039 eV.", "At a charge of −1, it has 2 Cu at 1.94 Å and 2 In at 2.16 Å, where Te had 2 Cu at 2.57 Å and 2 In at 2.81 Å, and 2 Cu atoms have moved 0.7 to 0.8 Å towards the defect's site.", "With the Fermi level at the valence-band top, the formation energy is 5.94 eV at a charge of +1. By these runs that charge is never stable, and in a larger cell the defect may not keep it."]}, "run_times": {"this_property": ["Our DFT code, r²SCAN single point, 2 runs (8 atoms): 7 s (36 k-points) and 10 s (144 k-points) on 4 vCPUs (AMD EPYC).", "Our DFT code, r²SCAN single point with band energies, 3 runs (8 atoms): from 9 s (75 k-points, bands at 4 k-points) to 18 s (5×5×5 k-mesh, bands at 61 k-points) on 4 vCPUs (AMD EPYC), summing to 38 s.", "Our DFT code, HSE06 single point with band energies (8 atoms, 75 k-points, bands at 1 k-point): 62 s on 16 vCPUs (AMD EPYC).", "Our DFT code, r²SCAN DFPT permittivity and Born charges with their ground state (8 atoms, 32 k-points): 6.4 min on 4 vCPUs (AMD EPYC).", "Our DFT code, r²SCAN DFPT Γ-point phonons with their ground state (8 atoms, 32 k-points): 18 min on 4 vCPUs (AMD EPYC).", "pydefect, finite-size charge corrections, 7 runs: 2 s each on 4 vCPUs (AMD EPYC), summing to 14 s.", "Its runs, timed or not, include those on the perfect crystal, and any on an element, but not those behind its hull of competing phases."]}}